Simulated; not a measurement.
{"formula": "Sc2Mn3Si", "space_group": "C2", "property": "altermagnetism and spin splitting", "method": {"name": "r²SCAN", "program": "dft", "known_error": "Its classing of a given order agreed with a second analysis for all 137 antiferromagnets in our tests, so it is as sure as the calculated order and structure."}, "notes": ["The remaining notes are on the crystal's structure and ground state.", "r²SCAN can give a metal moments that are too large, or that the real one lacks, and can choose the wrong order.", "r²SCAN's large moments on Mn made several metals' volumes over 5% too large in our tests."], "caution": "The crystal's structure or ground state is in some doubt; see the notes after the results.", "structure": {"cell": {"a": 8.892, "b": 5.205, "c": 5.138, "beta": 123.96}, "sites": [["Sc", "4c", 0.1264, 0, 0.881], ["Mn", "2a", 0, 0.4995, 0], ["Mn", "4c", 0.2466, 0.2713, 0.4968], ["Si", "2b", 0, 0.5335, 0.5]], "relaxed_in": "r²SCAN", "starting_structure": "a calculated one from the Alexandria database"}, "values": {"is_altermagnet": false, "largest_spin_moment_within_a_sphere_μB": 3.38}, "ground_state": {"method": "r²SCAN", "program": "dft", "energy_above_hull_meV_per_atom": 47, "magnetic_order": "antiferromagnetic"}, "notes_on_the_results": {"notes": ["In the calculated order, spins are opposed in all of the Mn1–Mn2 pairs at 2.55 Å and in all of the Mn2–Mn2 pairs at 2.60 Å. An element's sites are numbered as they come in the structure. The real crystal's pattern can be another.", "It isn't an altermagnet, since a translation takes one spin's atoms to the other's, which makes the two spins' bands the same at every k-point. None of the orders that were searched is one.", "The remaining notes are on the crystal's structure and ground state.", "The crystal's relaxation began in space group R-3m with 6 atoms in the primitive cell, and didn't keep that symmetry.", "Another structure of this formula, one from the Materials Project in space group P6_3/mmc, lies 8 meV per atom below the crystal.", "A non-collinear magnetic order, of which none was calculated, is likely to be lower.", "Against the structure on which the magnetic orders were first compared, the lowest one's relaxation strains the crystal by up to 2.3% and shifts atoms by up to 0.11 Å."]}}